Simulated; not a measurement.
{"formula": "SrBiTeO6", "space_group": "P-31c", "property": "phonon spectrum", "method": {"name": "harmonic phonons by finite displacements in r²SCAN", "program": "Our DFT code for the forces and phonopy 4.13 for the interpolation, with our own scripts for the force constants and sums", "known_error": "In our tests of r²SCAN, 11 of 136 crystals with a measured structure had an imaginary mode, and in 7 crystals whose lowest mode was at 20i to 73i cm⁻¹, VASP's lay within 9 cm⁻¹ of it."}, "notes": ["The force constants are from frozen waves at 4 distinct wavevectors, on a superlattice that is at least 11 Å across.", "The electrons are smeared by 0.15 eV, which weakens any anomaly that comes from the Fermi surface.", "The zone's boundary is listed only where a wave doubles the cell.", "The k-points can move a metal's low modes far: in our tests a denser mesh raised one by half in one metal, and made a large imaginary one real in another.", "The spectrum is that of this magnetic state, and weak moments that the real metal lacks could hide an instability.", "A negative frequency is an imaginary one.", "The vibrations are calculated without spin–orbit coupling, which can shift them with such heavy atoms.", "The remaining notes are on the crystal's structure and ground state.", "Without a U, r²SCAN can turn an insulating oxide or halide with moments into a metal.", "r²SCAN can give a metal moments that are too large, or that the real one lacks, and can choose the wrong order.", "By the formula's charges, its Bi or Te has a partly filled s shell, so in the real crystal those ions may split into two valences, and have no moments. In our tests the lowest forms of BaBiO₃, SrBiO₃ and BiO₂ had two Bi sites and no moments."], "caution": "Some of these results are doubtful; see the notes after them.", "values": {"has_imaginary_modes": true, "most_imaginary_frequency_cm-1": -75, "most_imaginary_at": "M", "highest_frequency_cm-1": 670, "optical_frequencies_at_gamma_cm-1": [46, 57, 57, 63, 86, 111, 111, 119, 125, 125, 126, 154, 154, 176, 176, 185, 189, 209, 209, 214, 214, 268, 295, 298, 298, 305, 305, 383, 383, 389, 389, 405, 436, 436, 436, 437, 437, 464, 502, 535, 535, 546, 546, 576, 604, 604, 609, 609, 633, 665, 665], "frequencies_at_zone_boundary_cm-1": {"M": [-75, -67, -25, 51, 55, 59, 76, 85, 98, 106, 109, 114, 125, 126, 137, 156, 157, 161, 192, 194, 194, 204, 207, 222, 251, 253, 263, 270, 288, 289, 347, 348, 372, 376, 403, 404, 416, 434, 459, 468, 473, 473, 544, 550, 558, 565, 578, 580, 608, 610, 619, 627, 669, 669], "L": [-71, -71, 36, 36, 55, 55, 78, 78, 105, 105, 110, 110, 123, 123, 147, 147, 159, 159, 189, 189, 205, 205, 214, 214, 251, 251, 266, 266, 288, 288, 347, 347, 374, 374, 403, 403, 424, 424, 462, 462, 476, 476, 544, 544, 565, 565, 577, 577, 609, 609, 623, 623, 669, 669], "A": [38, 38, 38, 38, 49, 49, 67, 67, 119, 119, 119, 119, 124, 124, 165, 165, 165, 165, 183, 183, 212, 212, 212, 212, 284, 284, 302, 302, 302, 302, 386, 386, 386, 386, 423, 423, 436, 436, 436, 436, 473, 473, 541, 541, 541, 541, 606, 606, 606, 606, 611, 611, 665, 665]}, "dispersion_cm-1": {"(ζ, 0, 0)": {"ζ = 0": [0, 0, 0, 46, 57, 57, 63, 86, 111, 111, 119, 125, 125, 126, 154, 154, 176, 176, 185, 189, 209, 209, 214, 214, 268, 295, 298, 298, 305, 305, 383, 383, 389, 389, 405, 435, 435, 436, 437, 437, 464, 502, 535, 535, 546, 546, 576, 604, 604, 609, 609, 633, 665, 665], "ζ = 1/4*": [33, 35, 42, 46, 57, 63, 67, 86, 111, 111, 111, 117, 123, 139, 153, 154, 154, 169, 186, 189, 196, 201, 207, 217, 256, 269, 291, 294, 300, 300, 354, 357, 378, 386, 409, 413, 418, 433, 450, 459, 474, 485, 545, 545, 547, 551, 575, 600, 608, 608, 616, 622, 667, 668], "ζ = 1/2": [-75, -67, -25, 51, 55, 59, 76, 85, 98, 106, 109, 114, 125, 126, 137, 156, 157, 161, 192, 194, 194, 204, 207, 222, 251, 253, 263, 270, 288, 289, 347, 348, 372, 376, 403, 404, 416, 434, 459, 468, 473, 473, 544, 550, 558, 565, 578, 580, 608, 610, 619, 627, 669, 669]}, "(ζ, ζ, 0)": {"ζ = 0": [0, 0, 0, 46, 57, 57, 63, 86, 111, 111, 119, 125, 125, 126, 154, 154, 176, 176, 185, 189, 209, 209, 214, 214, 268, 295, 298, 298, 305, 305, 383, 383, 389, 389, 405, 435, 435, 436, 437, 437, 464, 502, 535, 535, 546, 546, 576, 604, 604, 609, 609, 633, 665, 665], "ζ = 1/3*": [-94, -94, 41, 41, 77, 77, 83, 84, 95, 95, 115, 115, 123, 125, 145, 145, 146, 150, 192, 192, 206, 206, 210, 219, 253, 253, 257, 257, 294, 302, 310, 310, 373, 373, 416, 425, 438, 441, 441, 447, 477, 477, 554, 554, 556, 559, 576, 576, 614, 614, 618, 622, 670, 670], "ζ = 1/2": [-75, -67, -25, 51, 55, 59, 76, 85, 98, 106, 109, 114, 125, 126, 137, 156, 157, 161, 192, 194, 194, 204, 207, 222, 251, 253, 263, 270, 288, 289, 347, 348, 372, 376, 403, 404, 416, 434, 459, 468, 473, 473, 544, 550, 558, 565, 578, 580, 608, 610, 619, 627, 669, 669]}, "(0, 0, ζ)": {"ζ = 0": [0, 0, 0, 46, 57, 57, 63, 86, 111, 111, 119, 125, 125, 126, 154, 154, 176, 176, 185, 189, 209, 209, 214, 214, 268, 295, 298, 298, 305, 305, 383, 383, 389, 389, 405, 435, 435, 436, 437, 437, 464, 502, 535, 535, 546, 546, 576, 604, 604, 609, 609, 633, 665, 665], "ζ = 1/4*": [20, 20, 28, 52, 52, 53, 60, 81, 114, 114, 121, 124, 124, 126, 157, 157, 173, 173, 184, 186, 210, 210, 214, 214, 274, 292, 299, 299, 304, 304, 384, 384, 388, 388, 410, 433, 436, 436, 437, 437, 465, 489, 537, 537, 544, 544, 589, 604, 604, 608, 608, 627, 665, 665], "ζ = 1/2": [38, 38, 38, 38, 49, 49, 67, 67, 119, 119, 119, 119, 124, 124, 165, 165, 165, 165, 183, 183, 212, 212, 212, 212, 284, 284, 302, 302, 302, 302, 386, 386, 386, 386, 423, 423, 436, 436, 436, 436, 473, 473, 541, 541, 541, 541, 606, 606, 606, 606, 611, 611, 665, 665]}}, "density_of_states": {"bin_width_cm-1": 40, "percent_of_modes": [3, 9, 9, 9, 7, 6, 6, 6, 3, 4, 7, 7, 1, 6, 4, 8, 4], "percent_imaginary": 2.2}, "mean_frequency_cm-1": null, "zero_point_energy_meV_per_atom": null, "vibrational_entropy_J_per_K_mol_atoms": null, "isochoric_heat_capacity_J_per_K_mol_atoms": null}, "structure": {"cell": {"a": 5.583, "c": 10.432}, "sites": [["Sr", "2b", 0, 0, 0], ["Bi", "2c", "1/3", "2/3", 0.25], ["Te", "2d", "2/3", "1/3", 0.25], ["O", "12i", 0.0405, 0.3911, 0.6432]], "relaxed_in": "r²SCAN", "starting_structure": "a calculated one from the Alexandria database"}, "ground_state": {"method": "r²SCAN", "program": "our DFT code", "energy_above_hull_meV_per_atom": 68, "magnetic_order": "ferromagnetic", "kind_of_order_is_decided_in_this_method": false}, "notes_on_the_results": {"notes": ["The imaginary modes weren't calculated again with more k-points, although too few can make one where the bands are steep.", "There are imaginary modes at 2 of the 4 wavevectors that were calculated. The lowest calculated mode is 75i cm⁻¹ at M. It has 80% of its kinetic energy on O and 14% on Te, and moves the atoms mostly perpendicular to c. O moves furthest. So in r²SCAN the crystal would distort at 0 K, but that functional can invent such a mode in a magnetic metal. In our test it gave a stable ferromagnet (hcp Co) a mode of about 250i cm⁻¹ in two codes, where PBEsol has a real one at 266 cm⁻¹. The interpolation between the waves goes down to 95i cm⁻¹, which may be its own error.", "The sums over the modes don't count as values, since they need every mode to be real. With every imaginary mode, which is 2.2% of all, taken as a real one of the same size, the sums over the zone give a mean frequency of 311 cm⁻¹, a zero-point energy of 57.8 meV per atom, and at 298 K an entropy of 24.7 and a heat capacity of 20.0 J/(K·mol of atoms). The lowest gap in the spectrum runs from 86 to 94 cm⁻¹.", "It's calculated as a metal, without LO–TO splitting, so if the real crystal has a gap, the top of each band of modes may be too low.", "The forces are those of its calculated ferromagnetic order at 0 K.", "The dispersion's lines are in the reciprocal axes of the conventional cell, and run from Γ up to the wave that doubles the primitive cell. A point with * is interpolated, which is least sure for the lowest branches, and can make a real mode imaginary. A mode with * that lies below the lowest calculated one may be the interpolation's own error. Here the interpolation may well make the lowest modes too soft.", "The remaining notes are on the crystal's structure and ground state.", "The magnetic order is undecided, since a rougher run with opposed spins, which are slight within the atomic spheres, ended near or below parallel spins and wasn't followed up."]}, "run_times": {"this_property": ["Our DFT code, r²SCAN single point, 48 runs (spin-polarised): from 20 s (18 atoms, 192 k-points) to 2.2 min (36 atoms, 96 k-points) on 16 vCPUs (AMD EPYC), summing to 69 min.", "phonopy, phonon spectrum and thermal properties from given force constants (18 atoms): 3 s on 4 vCPUs (AMD EPYC).", "phonopy, phonon density of states from given force constants (18 atoms): 3 s on 4 vCPUs (AMD EPYC).", "phonopy, phonon dispersion from given force constants (18 atoms): 2 s on 4 vCPUs (AMD EPYC).", "Together these used 18 vCPU-hours."]}}